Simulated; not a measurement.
{"formula": "SrCaCu2F8", "space_group": "I-4", "property": "magnetic ordering temperature, exchange couplings and magnons", "method": {"name": "r²SCAN+U (U = 3 eV on Cu) fit to collinear orders' energies, with a classical Monte Carlo", "program": "The DFT code and UppASD 6.0.2", "known_error": "Our tests had too few crystals with such spins to give its error."}, "notes": ["The couplings are from the energies of collinear orders, with the relaxed crystal held. 13 runs were made, in cells of up to 24 atoms. The k-meshes have 30 to 64 points.", "The Curie–Weiss temperature is much rougher than an ordering temperature, and can have the wrong sign where couplings compete.", "With the same couplings, quantum spins S would have mean-field and Curie–Weiss temperatures (S + 1)/S times as large as these classical ones.", "With a U the couplings and magnons may still be too strong. Classical spins order too low, which can hide that in the temperature.", "An element's sites are numbered as they come in the structure.", "The remaining notes are on the crystal's structure and ground state.", "In our tests on five chlorides and bromides, the gap in r²SCAN with a U was up to 1.5 eV too narrow. We have tested no fluoride, whose gap may be several eV too narrow.", "r²SCAN+U can choose the wrong magnetic order, or give one to a crystal that really has none."], "values": {"curie_temperature_K": null}, "structure": {"cell": {"a": 5.521, "c": 10.681}, "sites": [["Sr", "2a", 0, 0, 0], ["Ca", "2c", 0, 0.5, 0.25], ["Cu", "2b", 0, 0, 0.5], ["Cu", "2d", 0, 0.5, 0.75], ["F", "8g", 0.1328, 0.291, 0.436], ["F", "8g", 0.1593, 0.783, 0.8077]], "relaxed_in": "r²SCAN+U (U = 3 eV on Cu)", "starting_structure": "a calculated one from the Alexandria database"}, "ground_state": {"method": "r²SCAN+U", "program": "dft", "energy_above_hull_meV_per_atom": 75, "magnetic_order": "ferrimagnetic"}, "notes_on_the_results": {"notes": ["Without a U, this fit gave KCuF₃ five times its measured temperature, so with spins on Cu none of the figures below is given as a value.", "They are fitted to E = −Σ J e·e over pairs of unit vectors, so a positive J favours parallel spins. There are 6 couplings, out to 6.7 Å, which take in those of longer bonds. The fit has no separate term for one bond within that reach, at 6.73 Å, so its coupling is either missing or taken in by others. The fit misses the energies by 0.00 meV per spin, where those energies span 0.55 meV per spin. The spins are Cu1 1.0 and Cu2 1.0 μB, by the orders' net moments.", "The chief couplings in meV, each with the first atom's number of such neighbours and how their spins lie: Cu1–Cu2 −0.01 (4 at 3.84 Å, opposed), −0.13 (4 at 6.73 Å, opposed); Cu1–Cu1 +0.01 (4 at 5.52 Å, parallel), 0.00 (8 at 6.62 Å, parallel); Cu2–Cu2 0.00 (4 at 5.52 Å, parallel), 0.00 (8 at 6.62 Å, parallel).", "All of one atom's couplings add up to: Cu1 +0.57, Cu2 +0.56 meV. In such a sum each counts as positive where it favours this order. In the model, parallel spins lie 0.55 meV per spin above this order, with the structure held.", "In the model this order is stable against every small turn, so no spiral, canting or other order lies lower.", "In a classical Monte Carlo (UppASD) it orders at 1.6 K, against 2.2 K in mean field. The Curie–Weiss temperature is −2.1 K for these classical spins.", "Magnons, by UppASD's linear spin-wave theory without anisotropy: their band is 1.2 meV wide, and long waves travel at 0.72 km/s in the fastest direction and 0.44 in the slowest.", "The remaining notes are on the crystal's structure and ground state.", "Its opposed Cu moments are equal, as in an antiferromagnet, and it counts as ferrimagnetic only because no symmetry relates their sites."]}, "run_times": {"this_property": ["r²SCAN+U single point, 8 runs (spin-polarised): from 14 s (12 atoms, 4×4×4 k-mesh) to 44 s (24 atoms, 30 k-points) on 4 vCPUs (AMD EPYC), summing to 4.1 min.", "r²SCAN+U single point, 5 runs (24 atoms, spin-polarised): from 12 s (36 k-points) to 19 s (32 k-points) on 16 vCPUs (AMD EPYC), summing to 74 s.", "UppASD, classical Heisenberg Monte Carlo temperature scan with the model's ground state and spin waves (2 spins and 20 couplings per cell, supercells of some thousands of spins): 13 s on 16 vCPUs (Intel Xeon).", "Together these used 40 vCPU-minutes."]}}